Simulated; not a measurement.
{"formula": "BAs", "space_group": "F-43m", "property": "point defect", "of": {"defect": "Se on As's site"}, "method": {"name": "HSE06 supercell at one k-point, with the atoms relaxed from where r²SCAN left them after a search in PBEsol, and corrected for its size, with r²SCAN's changes of energy in a larger supercell of 128 atoms", "program": "VASP 6.6.1, with our DFT code for the band gap and the permittivities, and pydefect 0.10.1 for the correction", "known_error": "Twenty donors' levels were 0.13 eV from measured ones on average, but the eight deeper than 0.1 eV were 0.3 off and the worst 1.2; those tests had no larger supercell and no relaxation in the hybrid."}, "notes": ["Charges from +1 to −1 were calculated, in a supercell of 54 atoms whose images lie 10.1 Å apart. There, at one mean-value k-point, away from Γ, VASP relaxed eight defect structures with PBEsol, and then, with r²SCAN, the best at each charge that the defect held. A relaxation stops, often at its first step in the second functional, once it is predicted to gain under 4 meV more in the first or 8 meV in the second, and that gain is counted. One that runs out of steps may have up to 50 meV left. The size correction (after Kumagai and Oba) uses a static permittivity of 9.4.", "Only the nearest neighbours are listed, so longer bonds may be left out.", "The remaining notes are on the crystal's structure and ground state.", "The gap in r²SCAN is typically 20 to 30% too narrow, by our tests."], "caution": "Some of these results are doubtful; see the notes after them.", "values": {"host_band_gap_eV": 1.83, "stable_charges": [1, 0], "further_charges_may_be_stable": true, "transition_levels": [{"charges": "+1/0", "above_valence_band_eV": null, "below_conduction_band_eV": null}]}, "structure": {"cell": {"a": 4.784}, "sites": [["B", "4a", 0, 0, 0], ["As", "4c", 0.25, 0.25, 0.25]], "relaxed_in": "r²SCAN", "starting_structure": "a measured one from the Crystallography Open Database"}, "ground_state": {"method": "r²SCAN", "program": "our DFT code", "energy_above_hull_meV_per_atom": 19, "magnetic_order": "none"}, "notes_on_the_results": {"notes": ["VASP then relaxed the perfect cell and three of the defect's structures in HSE06, on the same lattice. The perfect cell's atoms hardly moved. The valence-band top is the perfect cell's highest level, moved by r²SCAN's step from its k-point to the true top, and the gap of 1.8 eV is HSE06's by our DFT code.", "With r²SCAN, VASP also relaxed the states that are stable or nearly so in a larger supercell, of 128 atoms whose images lie 13.5 Å apart, and corrected them likewise. That changed their energies by −0.01 eV at +1 and −0.04 eV at 0. HSE06 wasn't run in that cell, and its energies at those charges are given the same changes.", "As the Fermi level rises through the gap, the defect's charge goes from +1 to 0. (+1/0) isn't settled: at a charge of 0, the search for a trapped electron found only one that has at most a quarter of its orbital on any one atom, and whose depth this method can't give. It isn't known whether the defect can turn negative.", "Counting from the valence-band top, the study from r²SCAN's energies, in the same gap, has (+1/0) not settled.", "At a charge of +1, it has 4 B at 2.11 Å, where As had 4 B at 2.07 Å.", "The defect's own relaxation in HSE06 gained 0.00 eV at +1, 0.00 eV at 0 and 0.00 eV at −1.", "These further numbers aren't settled. By HSE06's own states, at +1, 0 and −1, (+1/0) lies 0.06 eV inside the conduction band. The energy of an electron in a wide orbital depends on the cell. At its one k-point, the perfect crystal's lowest empty level lies 0.70 eV above the conduction-band bottom, and the electron gains up to 0.18 eV by exchange with itself."]}, "run_times": {"this_property": ["Our DFT code, r²SCAN single point (2 atoms, 7×7×7 k-mesh): 3 s on 4 vCPUs (AMD EPYC).", "Our DFT code, HSE06 single point with band energies (2 atoms, 8×8×8 k-mesh, bands at 2 k-points): 8 s on 16 vCPUs (AMD EPYC).", "Our DFT code, r²SCAN single point with band energies (2 atoms, 9×9×9 k-mesh, bands at 4 k-points): 4 s on 4 vCPUs (AMD EPYC).", "Our DFT code, r²SCAN DFPT Γ-point phonons, permittivity and Born charges with their ground state (2 atoms, 7×7×7 k-mesh, 7×7×7 k-mesh for the density and further k-points of its own for the field's response): 9 s on 4 vCPUs (AMD EPYC).", "pydefect, finite-size charge corrections, 14 runs: 2 to 3 s each on 4 vCPUs, summing to 31 s.", "Its runs, timed or not, include those on the perfect crystal, and the semilocal search for the defect's structures."]}}